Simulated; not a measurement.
{"step": "SiICH3* → CH3* + SiI*", "face": "tetragonal MoSi₂(112)", "about": "Part of a network of reactions for the thermal atomic layer deposition of MoSi2 on itself. The slab was cut from the crystal at rev-vdW-DF2's lattice (a = 3.215, c = 7.867 Å), and is 8.3 Å thick, with its lowest 57% of atoms held and Si outermost. In rev-vdW-DF2 it had the lowest surface energy of 19 endings of 9 low-index faces that aren't polar, each in its smallest cell, at chemical potentials midway between those of the film's equilibria with its two neighbouring solids. In rev-vdW-DF2's tests of this slab with Cl, CO and an adatom, a finer k-mesh than the energies' moved an energy of adsorption by up to 0.02 eV (1.8%), a wider cell (where the site was the same) by 0.03 eV (2.3%), and more held layers by 0.09 eV (7.4%), where the percentages are of those energies' mean size. Its outer atoms shift off their symmetric places, in patterns that lie within 0.02 eV a cell of one another. The film is taken to be this form of the crystal, though it may grow in another, or be amorphous.", "method": "Plane-wave PAW DFT in our DFT code. rev-vdW-DF2 made the structures and vibrations, from starts that learned potentials proposed, and r²SCAN+rVV10, optB88-vdW and RPBE are single points on those structures. optB88-vdW is close kin to rev-vdW-DF2, so their agreement shows little, and RPBE has no dispersion, so it binds large fragments too weakly. A star marks what is adsorbed. Each fragment is alone in its cell on a clean face, where a film that grows is crowded and rough. Energies are electronic, with no zero-point energy unless they say so. The slab is Mo24Si60, with its lowest 48 atoms held, in a cell of 1.24 nm² by 25 Å, with a dipole correction. Its k-mesh is 2×2 shifted for structures and 3×3 for energies, which are extrapolated from a Gaussian smearing of 0.2 eV. Each energy had a search for lower electronic states. rev-vdW-DF2's also tested for a magnet, and the other methods have spin only where it found one. Wavenumbers are with the slab held still, so by the reduced mass the stretch of a bond to one of its atoms is too low, by up to about half where that atom is much the lighter. Reactants and products are each at their lowest found, and apart, from runs that aren't among those timed here. Atoms count as bonded within 1.22 times the sum of their covalent radii plus 0.1 Å, and hollows of different stacking aren't told apart.", "search": "The learned potential PET-MAD began 18 scans and 40 guesses with the bonds half made, and refined the lowest, which it also tried at 24 other places. Another learned potential climbed from 32 copies of the lowest tops. DFT tried 2 of the lowest paths, and a lower one may exist. Moves between sites and conformers are taken to be faster than the step. One calculator jumped between all these structures, which is the likely cause of any warning on its trajectory's energy.", "known_errors": ["Against 15 barriers of small molecules on Ru, Rh, Ir and NiAl, derived from measurements (three are those of functionals that match molecular beams, one of them RPBE), the mean absolute error was 0.41 eV (46% of the mean size) in rev-vdW-DF2, 0.50 (55%) in r²SCAN+rVV10, 0.35 (39%) in optB88-vdW and 0.16 (18%) in RPBE. On average rev-vdW-DF2 put the 7 from the gas 0.56 eV (77%) too low, the 5 splittings on the surface 0.29 eV (31%) too low and the 3 recombinations 0.28 eV (22%) too high. In rev-vdW-DF2, 29 differences between them of over 0.2 eV (0.87 on average) were 58% off, and 86% had the right sign. So rev-vdW-DF2 missed our pass mark (0.2 eV and 25%, with differences under 50% off and 85% right in sign). RPBE met it. Trends between faces are barely tested. No measured case had a halogen, a precursor or a large ligand, or was on Mo or a silicide.", "A random 162 steps were searched again on PET-MAD alone, about three times as hard and from another seed. In rev-vdW-DF2 its top was over 0.1 eV lower (about 14% of a typical barrier) in 24, and that much higher in 11. Only 10 of the lower ones were converged saddles that lead to the products, and those were at most 0.5 eV lower.", "As a test of the program alone, VASP made r²SCAN+rVV10 single points on the same structures for 1099 steps of smaller fragments without spin. Its barriers differed from our DFT code's by a mean 0.004 eV (0.6% of their mean size), and by at most 0.03."], "outcome": "The top is a saddle that was converged on DFT's forces, with a negative curvature along its mode. DFT relaxations from its two sides gave the structures before and after it. Those could stop at 0.05 eV/Å, so either may be a shelf and no true minimum.", "top_above_the_reactants_eV": {"rev-vdW-DF2": 1.18, "r²SCAN+rVV10": 1.23, "optB88-vdW": 1.3, "RPBE": 1.25, "range": "0.12 eV, 10% of their mean size (0.12 eV without RPBE)"}, "reaction_energy_eV": {"rev-vdW-DF2": -0.16, "r²SCAN+rVV10": -0.2, "optB88-vdW": -0.08, "RPBE": -0.29, "range": "0.21 eV, 115% of their mean size (0.12 eV without RPBE)", "signs": "agree"}, "rates": {"about": "By transition-state theory, at kT/h over the highest in free energy of the top and the two sides, with no tunnelling, diffusion or count of equivalent paths. Where two fragments meet, a constant is per site, and is to be multiplied by both coverages. The adsorbate's atoms vibrate harmonically on a rigid slab, with imaginary modes and those under 50 cm⁻¹ raised to that, which understates the entropy of what is loosely bound.", "°C": [200, 300, 400], "forward": {"rev-vdW-DF2_zero_point_change_to_the_top_eV": -0.05, "rev-vdW-DF2_prefactor_over_the_top_at_300_°C_per_s": "3.8e+12", "log10_rate_constant_per_s": {"rev-vdW-DF2": [0.4, 2.6, 4.1], "r²SCAN+rVV10": [-0.1, 2.2, 3.8], "optB88-vdW": [-0.8, 1.5, 3.2], "RPBE": [-0.3, 2.0, 3.6], "range": [1.2, 1.1, 0.9], "range_without_RPBE": [1.2, 1.1, 0.9]}}, "backward": {"rev-vdW-DF2_zero_point_change_to_the_top_eV": -0.03, "rev-vdW-DF2_prefactor_over_the_top_at_300_°C_per_s": "2.5e+12", "log10_rate_constant_per_s": {"rev-vdW-DF2": [-1.6, 0.9, 2.6], "r²SCAN+rVV10": [-2.5, 0.1, 2.0], "optB88-vdW": [-2.0, 0.5, 2.3], "RPBE": [-3.7, -0.9, 1.1], "range": [2.1, 1.8, 1.5], "range_without_RPBE": [0.9, 0.8, 0.6]}}}, "in_rev-vdW-DF2": {"apart": {"SiICH3*": "Si to 1 Mo and 1 Si", "CH3*": "C to 1 Si", "SiI*": "Si to 1 Mo and 4 Si"}, "along_the_path": {"before": {"eV_against_the_top_on_the_structures_mesh": -0.25, "parting_C1–Si5_Å": 1.93, "bonded": "Si to 1 Mo and 3 Si"}, "top": {"eV_against_the_top_on_the_structures_mesh": 0.0, "parting_C1–Si5_Å": 2.14, "bonded": "C to 1 Si; Si to 1 Mo and 4 Si"}, "after": {"eV_against_the_top_on_the_structures_mesh": -1.32, "parting_C1–Si5_Å": 3.52, "bonded": "C to 1 Si; Si to 2 Mo and 4 Si"}}, "at_the_top": {"bonds_to_the_slab_Å": {"C1–Si(s)": [2.28], "Si5–Si(s)": [2.4, 2.55, 2.66, 2.88], "Si5–Mo(s)": [2.62]}, "own_bonds_Å": {"C1–H2": 1.1, "C1–H3": 1.1, "C1–H4": 1.11, "C1–Si5": 2.14, "Si5–I6": 2.56}, "bader_charge_e": -0.31, "bader_charges_e": {"C1": -0.67, "H2": 0.05, "H3": 0.06, "H4": 0.03, "Si5": 0.62, "I6": -0.4}, "work_function_eV": {"clean": 4.58, "with_it": 4.43}, "d_band_centre_of_the_bonded_atoms_when_clean_eV": -0.28, "largest_move_of_a_slab_atom_Å": 0.85, "wavenumbers_cm-1": "141i 24 60 92 131 168 208 232 364 371 625 709 1195 1358 1368 2885 2966 3043", "structure_Å": "C1 0.00 0.00 2.08; H2 0.42 0.80 2.71; H3 0.07 -0.98 2.57; H4 -1.09 0.19 2.01; Si5 1.63 -0.28 0.72; I6 3.24 -0.46 2.71; Si(s) -0.48 0.54 -0.08; Si(s) 2.39 -0.79 -1.77; Mo(s) 1.58 1.61 -1.10; Si(s) 4.01 0.81 -0.47; Si(s) 0.70 -2.36 -0.41"}}, "doubts": ["Some of these results are doubtful; see the notes after them."], "notes_on_the_results": {"doubts": ["SiI* moves distant atoms of the slab by up to 0.43 Å, so its energy may include a change of the face itself.", "The top moves an atom of the slab by 0.85 Å, so it doesn't simply lie on the face as that was cut."]}, "run_times": ["a search for a fragment's poses with the learned potential PET-MAD (90 atoms): 548 s on 16 vCPUs (AMD EPYC).", "a search for a step's saddles with the learned potential PET-MAD (90 atoms): 1,862 s on 16 vCPUs (Intel Xeon).", "rev-vdW-DF2 search for a saddle and its ends in our DFT code, with the learned potential PET-MAD choosing the steps (90 atoms): 509 s on 16 vCPUs (AMD EPYC).", "rev-vdW-DF2 relaxation of a slab in our DFT code (84 atoms): 23 s on 16 vCPUs (AMD EPYC).", "rev-vdW-DF2 single point on a slab in our DFT code, with a search for lower electronic states, 3 runs (84 to 90 atoms): 16 to 256 s each on 16 vCPUs (AMD EPYC).", "r²SCAN+rVV10 single point on a slab in our DFT code, with a search for lower electronic states, 2 runs (84 to 90 atoms): 92 to 384 s each on 16 vCPUs (AMD EPYC, Intel Xeon).", "optB88-vdW single point on a slab in our DFT code, with a search for lower electronic states, 2 runs (84 to 90 atoms): 29 to 50 s each on 16 vCPUs (AMD EPYC).", "RPBE single point on a slab in our DFT code, with a search for lower electronic states, 2 runs (84 to 90 atoms): 29 to 41 s each on 16 vCPUs (AMD EPYC).", "searches for saddles and their ends with a learned potential, and not DFT (90 atoms): 48 s on one shared H100.", "rev-vdW-DF2 force constants of an adsorbate by finite differences in our DFT code (90 atoms): 422 s on 16 vCPUs (AMD EPYC)."]}